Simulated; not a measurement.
{"formula": "ZnGa2Te4", "space_group": "I-4", "property": "point defect", "of": {"defect": "Te on Zn's site"}, "method": {"name": "r²SCAN+rVV10 supercell at one k-point, searched from several starting structures in PBEsol, corrected for its size, and set against HSE06's band edges", "program": "VASP 6.6.1, with our DFT code for the band edges and the permittivity, and pydefect 0.10.1 for the correction"}, "notes": ["Charges from +4 to −2 were calculated, in a supercell of 56 atoms whose images lie 11.9 Å apart. There, at one mean-value k-point, away from Γ, VASP relaxed 29 defect structures with PBEsol, and then, with r²SCAN+rVV10, the best at each charge that the defect held. A relaxation stops, often at its first step in the second functional, once it is predicted to gain under 4 meV more in the first or 8 meV in the second, and that gain is counted. One that runs out of steps may have up to 50 meV left. The size correction (after Kumagai and Oba) uses a static permittivity of 11.4 to 11.9 by axis.", "The remaining notes are on the crystal's structure and ground state.", "The gap in r²SCAN+rVV10 is typically 20 to 30% too narrow, by our tests.", "With spin–orbit coupling a gap in r²SCAN+rVV10 is usually too narrow, so it needn't be nearer the real one than the gap without."], "caution": "Some of these results are doubtful; see the notes after them.", "values": {"host_band_gap_eV": 1.8, "stable_charges": [2, 1, 0, -1, -2], "transition_levels": [{"charges": "+2/+1", "above_valence_band_eV": 0.07, "below_conduction_band_eV": 1.73}, {"charges": "+1/0", "above_valence_band_eV": 0.52, "below_conduction_band_eV": 1.28}, {"charges": "0/-1", "above_valence_band_eV": 1.2, "below_conduction_band_eV": 0.6}, {"charges": "-1/-2", "above_valence_band_eV": 1.45, "below_conduction_band_eV": 0.35}], "formation_energy_with_fermi_level_at_valence_band_top_eV": {"+2": 0.92, "+1": 0.99, "0": 1.5, "-1": 2.71, "-2": 4.16}, "formation_energy_with_fermi_level_in_mid_gap_eV": 1.5, "growth_for_these_energies": {"favours_the_defect": "most", "chemical_potentials_from_elements_at_0_K_eV": {"Te": 0.0, "Zn": -1.11}, "in_equilibrium_with": ["solid Ga₂Te₅ from the Materials Project"]}, "opposite_growth": {"chemical_potentials_from_elements_at_0_K_eV": {"Te": -0.4, "Zn": -0.67}, "in_equilibrium_with": ["solid ZnTe from the Materials Project", "solid GaTe from the Materials Project"], "adds_to_formation_energy_eV": 0.84}, "unpaired_electrons": {"+2": 0, "+1": 1, "0": 0, "-1": 1, "-2": 0}, "capture_of_a_carrier": {"charge_before": -1, "captures": "hole", "zero_phonon_line_eV": 1.2, "relaxation_energy_eV": 0.52, "mean_phonon_energy_meV": 11, "huang_rhys_factor": null, "classical_barrier_to_nonradiative_capture_eV": 0.22, "emission_peak_if_radiative_eV": 0.68, "emission_width_at_300_K_eV": 0.39}}, "structure": {"cell": {"a": 5.971, "c": 11.811}, "sites": [["Zn", "2a", 0, 0, 0], ["Ga", "2b", 0, 0, 0.5], ["Ga", "2c", 0, 0.5, 0.25], ["Te", "8g", 0.2327, 0.2645, 0.6335]], "relaxed_in": "r²SCAN+rVV10", "starting_structure": "a calculated one from the Materials Project"}, "ground_state": {"method": "r²SCAN+rVV10", "program": "our DFT code", "energy_above_hull_meV_per_atom": 0, "magnetic_order": "none"}, "notes_on_the_results": {"notes": ["Aligned by the mean electrostatic potential, HSE06's valence-band top lies 0.21 eV below r²SCAN+rVV10's, and its conduction-band bottom 0.22 eV above r²SCAN+rVV10's, whose gap is 1.37 eV with the supercell's settings. These values leave out spin–orbit coupling, which narrows the ground state's gap by 0.27 eV. Unless it is said below, a deep level stays put while those edges move, so its depth changes by that edge's shift.", "At a charge of +2, it has 4 Te at 2.90 to 3.03 Å, where Zn had 4 Te at 2.65 Å. At a charge of +1, with one unpaired electron and 82% of the atoms' spin on two Te, it has 4 Te at 2.90 to 3.36 Å, where Zn had 4 Te at 2.65 Å, and lies 0.7 Å off the site. At a charge of 0, it has 3 Te at 2.88 to 2.92 Å, where Zn had 4 Te at 2.65 Å (of which 1 Te is now 3.66 Å away), and lies 0.9 Å off the site. At a charge of −1, with one unpaired electron and 78% of the atoms' spin on two Te, it has 3 Te at 2.83 to 3.27 Å and 1 Ga at 3.38 Å, where Zn had 4 Te at 2.65 Å (of which 1 Te is now 3.64 Å away), and lies 1.3 Å off the site, and 2 Te atoms have moved 0.6 to 0.7 Å away from the defect's site. At a charge of −2, it has 2 Te at 2.77 to 2.91 Å and 1 Ga at 3.30 Å, where Zn had 4 Te at 2.65 Å (of which 2 Te are now 3.63 to 3.67 Å away), and lies 1.4 Å off the site, and 2 Te atoms have moved 0.6 to 0.8 Å away from the defect's site.", "At a charge of −1 the defect can capture a hole from the valence-band top, which frees 1.20 eV. The atoms then move, by 18.7 amu^½ Å in mass-weighted distance, and give 0.52 eV to phonons, so the emission peaks at 0.68 eV. Of that relaxation, 0.03 eV is the correction for the cell's size, mostly for the ions' polarisation beyond it. The motion and its forces are only those within the cell. By the forces that set off that motion, the phonons' mean energy is 11 meV, and so the Huang–Rhys factor is 46. That makes the band 0.18 eV wide at half its height in the cold, and 0.39 eV at 300 K. The two states' parabolas cross 0.22 eV up, which is the classical barrier to capture without light. Any error in HSE06's gap passes into these energies. Stiff modes rule the phonons' mean energy, and far softer ones the atoms' motion, so that Huang–Rhys factor can't be trusted. In our tests in GaN, this method's emission peaks were 0.15 to 0.9 eV too low.", "That near the valence-band top, and at so high a charge, (+2/+1) may not lie in the gap at all, given the error of the correction for the cell's size.", "The level (+2/+1) lies inside r²SCAN's own valence band, and would leave the gap if it moved with that edge to HSE06's. Only the nearest neighbours are listed, so longer bonds may be left out."], "on_the_method": {"known_error": "This sort of defect wasn't checked systematically, but donors' levels deeper than 0.1 eV were 0.4 eV from measured ones on average, and anion vacancies' 0.6 eV; formation energies were 0.5 eV off for Schottky and Frenkel pairs, nearly all in halides, and a like calculation of neutral oxygen vacancies was 0.8 eV off."}}, "run_times": {"this_property": ["Our DFT code, r²SCAN single point, 2 runs (7 atoms): 6 s (4×4×4 k-mesh) and 13 s (200 k-points) on 4 vCPUs.", "Our DFT code, r²SCAN single point with band energies, 2 runs (7 atoms, 4×4×4 k-mesh): 8 s (bands at 27 k-points) and 18 s (bands at 62 k-points) on 4 vCPUs.", "Our DFT code, HSE06 single point with band energies (7 atoms, 75 k-points, bands at 4 k-points): 1.8 min on 16 vCPUs (AMD EPYC).", "Our DFT code, r²SCAN single point with band energies (7 atoms, 5×5×5 k-mesh, bands at 4 k-points): 9 s on 4 vCPUs (AMD EPYC).", "Our DFT code, r²SCAN DFPT Γ-point phonons, permittivity and Born charges with their ground state (7 atoms, 75 k-points, 7×7×7 k-mesh for the density and further k-points of its own for the field's response): 65 s on 16 vCPUs (AMD EPYC).", "pydefect, finite-size charge corrections, 28 runs: 2 to 3 s each on 4 vCPUs, summing to 58 s.", "Its runs, timed or not, include those on the perfect crystal, and any on an element, but not those behind its hull of competing phases."]}}